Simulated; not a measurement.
{"formula": "CaRh6Sn3Si", "space_group": "P-6m2", "property": "relaxed structure and formation energy", "method": {"name": "r²SCAN", "program": "dft", "known_error": "On alloys and other crystals with few anions or none in our tests, it missed measured formation enthalpies by 0.05 eV per atom and volumes by 1.5% on average. Its competing phases and elements may have used any of our builds. Put on one zero, their energies agreed within 0.13 meV per atom in nine of ten, but about one magnetic run in fifty ended in another state."}, "notes": ["A learned potential took the relaxation's first steps, and DFT finished it. No distortion of lower symmetry was looked for, except any that an order of spins or orbitals brings, so the crystal may be unstable against one.", "The values with spin–orbit coupling rest on a further run, with no atom moved. All the others leave it out.", "The hull is built from a list of measured and predicted phases of these elements, in the same method. Most of those were relaxed by a learned potential and then loosely by DFT, which in a few left the potential's cell as it was.", "In our tests the cohesive energies of 22 transition metals missed by 0.4 eV per atom on average, and a compound carries its elements' errors in proportion.", "The states at the Fermi level are averaged over about 0.1 eV.", "A label such as Rh1 counts that element's sites, in the structure's order.", "The formation energy is relative to fcc Ca, fcc Rh, grey Sn and diamond Si.", "Our list of phases has no other structure of this formula, so none was compared.", "r²SCAN puts grey tin, the reference for Sn, about 0.1 eV per atom too far below white tin, the metal (against the real difference in Mehl et al., arXiv:2010.07168). So a metal's formation energy can be about 0.1 eV too high for each Sn atom, as our fit to measured intermetallics also finds, with a wide scatter. That changes its energy above the hull only where elemental Sn is a competing phase."], "structure": {"cell": {"a": 7.465, "c": 3.904}, "sites": [["Ca", "1a", 0, 0, 0], ["Rh", "3j", 0.5215, 0.4785, 0], ["Rh", "3k", 0.2109, 0.7891, 0.5], ["Sn", "3k", 0.8062, 0.1938, 0.5], ["Si", "1c", "1/3", "2/3", 0]], "relaxed_in": "r²SCAN", "before_relaxation": {"source": "a guess, made by putting other elements into another crystal's structure, and relaxing or resizing it with learned potentials", "space_group": "P-6m2", "cell": {"a": 7.459, "c": 3.9}, "sites": [["Ca", "1a", 0, 0, 0], ["Rh", "3j", 0.5225, 0.4775, 0], ["Rh", "3k", 0.2114, 0.7886, 0.5], ["Sn", "3k", 0.8078, 0.1922, 0.5], ["Si", "1c", "1/3", "2/3", 0]]}}, "values": {"formation_energy_eV_per_atom": -0.651, "energy_above_hull_meV_per_atom": 0, "cohesive_energy_eV_per_atom": 5.12, "band_gap_eV": 0.0, "states_at_fermi_level_per_eV_per_atom": 0.52, "unenhanced_sommerfeld_coefficient_mJ_per_K2_per_mol_of_atoms": 1.22, "density_g_per_cm3": 9.18, "volume_Å3_per_atom": 17.13, "magnetic_order": "none", "formation_energy_with_spin_orbit_eV_per_atom": -0.648, "band_gap_with_spin_orbit_eV": 0.0, "states_at_fermi_level_with_spin_orbit_per_eV_per_atom": 0.52, "dimensions_of_bonding": 3, "is_polar": false, "nearest_neighbours_Å": {"Rh–Si": 2.43, "Rh–Sn": 2.62, "Ca–Sn": 3.18}, "neighbours": {"Ca": "6 Sn at 3.18 Å and 6 Rh at 3.35 Å", "Rh1": "1 Si at 2.43 Å, 4 Sn at 2.68 Å and 4 Rh at 2.90 Å", "Rh2": "2 Si at 2.51 Å, 2 Sn at 2.62 Å, 6 Rh (2 at 2.74 and 4 at 2.90 Å) and 2 Ca at 3.35 Å", "Sn": "6 Rh (2 at 2.62 and 4 at 2.68 Å), 2 Sn at 3.13 Å and 2 Ca at 3.18 Å", "Si": "9 Rh (3 at 2.43 and 6 at 2.51 Å) [tricapped trigonal prism]"}, "shortest_distances_of_other_pairs_Å": {"Ca–Ca": 3.9, "Si–Si": 3.9}, "lowest_mixture_of_other_formulas": [{"formula": "Ca3Rh9Sn3Si2", "space_group": "P-62m", "share_of_atoms": 0.455, "formation_energy_eV_per_atom": -0.734, "structure_is_by_analogy": true}, {"formula": "RhSn", "space_group": "Pnma", "share_of_atoms": 0.289, "formation_energy_eV_per_atom": -0.488, "structure_is_by_analogy": true}, {"formula": "Rh2Sn", "space_group": "Pnma", "share_of_atoms": 0.144, "formation_energy_eV_per_atom": -0.373, "structure_is_from": "the Materials Project"}, {"formula": "Ca2Rh12Si7", "space_group": "P-6", "share_of_atoms": 0.112, "formation_energy_eV_per_atom": -0.924, "structure_is_by_analogy": true}], "energy_above_that_mixture_meV_per_atom": -19}, "notes_on_the_results": {"notes": ["The RhSn in the mixture lies 27 meV per atom below a measured form, which is in space group P2_13 (COD 1538742).", "The relaxed crystal is itself among the listed phases, one built by analogy with a form of CaRh₆SiAs₃.", "No lower state came from starting with parallel spins."]}, "run_times": {"relaxation_and_ground_state": ["The learned potential PET-MAD, first guess at the structure, which DFT may not use (11 atoms): 8 s on 4 vCPUs (AMD EPYC).", "r²SCAN single point, 5 runs (11 atoms): from 12 s (225 k-points, light settings) to 29 s (225 k-points, spin-polarised, light settings) on 4 vCPUs (AMD EPYC), summing to 1.9 min.", "r²SCAN relaxation (11 atoms, 250 k-points, 5 steps): 14 s on 16 vCPUs (AMD EPYC).", "r²SCAN single point with band energies (11 atoms, 270 k-points, bands at 128 k-points): 16 s on 16 vCPUs (AMD EPYC).", "r²SCAN single point with density of states (11 atoms, 128 k-points, 1,024-point k-mesh for the density of states): 29 s on 4 vCPUs (AMD EPYC).", "r²SCAN+SOC single point with density of states (11 atoms, 128 k-points, 1,024-point k-mesh for the density of states): 37 s on 16 vCPUs (AMD EPYC).", "Together these used 28 vCPU-minutes."]}}